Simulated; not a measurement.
{"formula": "Ba2Ca2P2Se", "space_group": "I4/mmm", "property": "relaxed structure and formation energy", "method": {"name": "r²SCAN+rVV10", "program": "dft", "known_error": "On compounds with a large volume per atom in our tests, it missed measured formation enthalpies by 0.06 eV per atom and volumes by 1.7% on average. Its competing phases and elements may have used any of our builds. Put on one zero, their energies agreed within 0.13 meV per atom in nine of ten, but about one magnetic run in fifty ended in another state."}, "notes": ["The hull is built from a list of measured and predicted phases of these elements, in the same method. Most of those were relaxed by a learned potential and then loosely by DFT, which in a few left the potential's cell as it was.", "The formation energy is relative to bcc Ba, fcc Ca, black P (measured enthalpies usually start from red P or else from white P, which lies higher) and trigonal Se.", "Our list of phases has no other structure of this formula, so none was compared."], "caution": "Some of these results are doubtful; see the notes after them.", "values": {"formation_energy_eV_per_atom": -1.305, "energy_above_hull_meV_per_atom": 349, "cohesive_energy_eV_per_atom": 3.97, "band_gap_eV": 0.64, "gap_is_direct": false, "least_direct_gap_eV": 0.83, "density_g_per_cm3": 3.59, "volume_Å3_per_atom": 32.73, "magnetic_order": "none", "dimensions_of_bonding": 3, "is_polar": false, "nearest_neighbours_Å": {"Ca–Se": 2.6, "Ba–Se": 3.13, "Ba–P": 3.21}, "neighbours": {"Ba": "1 Se at 3.13 Å and 5 P (1 at 3.21 and 4 at 3.82 Å)", "Ca": "2 Se at 2.60 Å (180° apart) and 4 P at 3.35 Å [CaSe₂P₄ octahedron, uneven bonds, angles 78 to 102°]", "P": "5 Ba (1 at 3.21 and 4 at 3.82 Å) and 4 Ca at 3.35 Å", "Se": "4 Ca at 2.60 Å and 2 Ba at 3.13 Å"}, "shortest_distances_of_other_pairs_Å": {"Ca–Ca": 3.68}, "lowest_mixture_of_other_formulas": [{"formula": "BaCa2P2", "space_group": "P-3m1", "share_of_atoms": 0.714, "formation_energy_eV_per_atom": -1.357, "structure_is_by_analogy": true}, {"formula": "BaSe", "space_group": "Fm-3m", "share_of_atoms": 0.286, "formation_energy_eV_per_atom": -2.395, "structure_is_from": "the Materials Project"}], "energy_above_that_mixture_meV_per_atom": 349}, "structure": {"cell": {"a": 5.207, "c": 16.902}, "sites": [["Ba", "4e", 0, 0, 0.1854], ["Ca", "4c", 0, 0.5, 0], ["P", "4e", 0, 0, 0.3754], ["Se", "2a", 0, 0, 0]], "relaxed_in": "r²SCAN+rVV10", "before_relaxation": {"source": "a guess, made by putting other elements into a structure that a learned potential had relaxed, and scaling its cell", "space_group": "I4/mmm", "cell": {"a": 4.979, "c": 17.952}, "sites": [["Ba", "4e", 0, 0, 0.1708], ["Ca", "4c", 0, 0.5, 0], ["P", "4e", 0, 0, 0.3758], ["Se", "2a", 0, 0, 0]]}}, "notes_on_the_results": {"notes": ["DFT reaches this structure both by itself and after a learned potential has taken the relaxation's first steps. Its relaxation looked for no distortion of lower symmetry, except any that an order of spins or orbitals brings. A separate calculation of its harmonic phonons, in the same method, gave an imaginary mode. That may mean that the crystal would distort at 0 K. These values are for the structure as given.", "With a gap as narrow as this crystal's, r²SCAN+rVV10 can put the wrong valley lowest, as it does in Ge.", "Through its 5 P and 1 Se, Ba shares faces with 4 Ca, edges with 8 Ba, and corners with 5 Ba (Ba–Se/P–Ba 149 to 180°) and 12 Ca. Through its 4 P and 2 Se, Ca shares faces with 4 Ba and 4 Ca, edges with 2 Ca, and corners with 12 Ba and 2 Ca (Ca–Se–Ca 180°).", "No moments survive from a start with parallel spins.", "The band gap is indirect, from a point near k = (0.13, 0.04, 0) to the zone-boundary point k = (0, 0, 1). The least direct gap lies at the zone-boundary point k = (0, 0, 1). Here k is in the reciprocal axes of the conventional cell.", "At its size, the gap in r²SCAN+rVV10 is typically 20 to 40% too narrow, by our tests, and can be under half the real one."]}, "run_times": {"relaxation_and_ground_state": ["The learned potential PET-MAD, first guess at the structure, which DFT may not use (7 atoms): 14 s on 4 vCPUs (AMD EPYC).", "r²SCAN+rVV10 single point, 3 runs (7 atoms): from 10 s (147 k-points) to 15 s (75 k-points, spin-polarised) on 4 vCPUs (AMD EPYC), summing to 38 s.", "r²SCAN+rVV10 relaxation, 3 runs (7 atoms): from 10 s (36 k-points, 2 steps) to 15 s (100 k-points, 5 steps) on 4 vCPUs (AMD EPYC), summing to 39 s.", "r²SCAN+rVV10 single point with band energies, 2 runs (7 atoms, 100 k-points): 9 s (bands at 13 k-points) and 21 s (bands at 61 k-points) on 4 vCPUs (AMD EPYC).", "Together these used 8.1 vCPU-minutes."]}}